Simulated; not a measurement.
{"what": "Modifying a surface, as before an etch: O replaced by S, on bare α-Al₂O₃(1-102)", "coverage": "2 exchanges in the cell, which is 1.6 per nm², or 2/5 for each (1×1) cell of the unreconstructed face", "series": "The coverage changes, through 1, 2, 5, 8, 10 and 15 in the cell.", "method": "Plane-wave PAW DFT in our DFT code, with a smooth cutoff centred on 570 eV, a Γ-centred 2×2 mesh, a dipole correction, and Gaussian smearing of 0.02 eV, extrapolated to zero. Slabs and gases were relaxed in r²SCAN+rVV10. RPBE, rev-vdW-DF2 and HSE06 are single points on the r²SCAN+rVV10 structures and lattice, and of those only rev-vdW-DF2 has dispersion. The cell keeps the untreated lattice, so a modified layer can be strained. Energies have no zero-point, thermal or spin–orbit terms, and none is a barrier. Each slab's energy had a search for lower electronic states, spin-polarised ones included (a lighter one in HSE06). Each gas is the lowest of a few shapes, in each functional's own lowest spin, which needn't be the measured ground state.", "starting_surface": "Al₆₀O₉₀, over 121.7 Å². The slab was cut from the bulk crystal, with 3 layers of five planes, of which the lowest is held. Its back is bare and relaxed.", "search": "Basin hopping with short anneals, on the learned potentials PET-MAD-XS and PET-MAD-S (1.6), which have no spin, tried 5,713 structures, with the added atoms on the surface, in its bonds and beneath it. The surface's own atoms could move, but none was added or lost beyond the exchange, which fixes only the net composition. A structure didn't count if a molecule had come off, if two like added atoms had bonded, if one lay among the held atoms, or if it stood over 6 Å above the starting top. DFT calculated 7 of them and relaxed 4, with PET-MAD-S choosing the optimiser's steps. The lowest in this cell needn't be the real surface's form, nor one that it can reach.", "known_errors": "This surface's values haven't been checked against measurements. On elemental metals, r²SCAN+rVV10 overbound 14 measured adatoms by a mean 12% of their bonds (0.41 eV), and RPBE erred by 5%. Against nine measured enthalpies of reactions among main-group gases, the bare electronic energies were off by a mean 2% (0.16 eV) in r²SCAN+rVV10, 8% in RPBE, 5% in rev-vdW-DF2 and 2% in HSE06. Against four of tungsten's fluorides, which also lack spin–orbit coupling, r²SCAN+rVV10 overbound by a mean 7% (0.9 eV). Removal energies haven't been checked against measurements, and aren't etch rates. They can jump by several eV between coverages, with how well the hole heals. Of about 1,600 whose remaining atoms another calculation also reached, a fifth were over 10% lower with the rest in its lowest known form. RPBE's removal energies can be far below the others'. In one test each on Si, TiN and HfO₂, relaxing the slabs in RPBE at its own volume raised them by 1, 5 and 19% (up to 0.65 eV), which closed under a fifth of that difference. A second search, twice as hard and from another seed, ended over 0.05 eV a cell above or below the first in 3 of 78 plain overlayers, and in 33 of 76 rebuilt layers. Those 33 differed by a median 3% of the mean reaction energy (0.04 eV), and four by over 10%. On the same structures and one k-point, VASP differed from our DFT code by a mean 0.7% in both 173 reaction energies (0.01 eV) and 100 removal energies (0.03 eV).", "lowest_structure_in_r²SCAN+rVV10": "The added atoms lie on the surface, and break none of its back bonds.", "reaction_energies_eV (negative is downhill)": [{"reaction": "O(surface) + H₂S(g) → S(surface) + H₂O(g)", "mean_from_the_starting_surface": {"r²SCAN+rVV10": 0.65, "RPBE": 0.62, "rev-vdW-DF2": 0.62, "HSE06": 0.58}, "methods_on_its_sign": "they agree", "mean_from_1_to_2_in_the_cell": {"r²SCAN+rVV10": 0.67, "RPBE": 0.64, "rev-vdW-DF2": 0.63, "HSE06": 0.6}}, {"reaction": "O(surface) + 1/2 S₂(g) → S(surface) + 1/2 O₂(g)", "mean_from_the_starting_surface": {"r²SCAN+rVV10": 2.32, "RPBE": 2.22, "rev-vdW-DF2": 2.28, "HSE06": 2.26}, "methods_on_its_sign": "they agree"}], "the_modified_layer": {"about": "All in r²SCAN+rVV10, as means over each group. For the surface's own atoms, two numbers are the values before and after the modification. Bonds are judged by distance. A back bond joins two of the starting surface's atoms, other than H and terminal groups, and counts as broken once it's 25% longer or another atom has gone into it. ICOHP (more negative for a stronger covalent bond, and not a bond energy) and the bond order ICOBI come from our DFT code's own, still provisional projection, and compare only between bonds of the same elements. Bader's charges are left out where their basins are in doubt. Löwdin's depend on the projection, and show only trends.", "added_atoms": [{"atoms": "2 S, bonded to 2 Al", "height_over_those_Å": 1.19, "Bader_charge_e": -1.55, "Löwdin_charge_e": -0.4, "S–Al": {"length_Å": 2.255, "ICOHP_eV": -5.97, "ICOBI": 0.77}}], "lowest_and_highest_added_atom_over_the_starting_top_Å": [0.86, 0.86], "mean_distance_to_the_nearest_like_added_atom_Å": {"S": 4.76}, "the_surface's_atoms": [{"atoms": "4 Al, bonded to 1 S of the added atoms", "rise_Å": 0.08, "Bader_charge_e": [2.58, 2.53], "change_of_Löwdin_charge_e": -0.18, "back_bonds_an_atom": {"before": 5.0, "kept": 4.0, "lost_in_the_exchange": 1.0}, "kept_back_bonds": {"to": "O", "length_Å": [1.887, 1.898], "ICOHP_eV": [-4.73, -4.54], "ICOBI": [0.433, 0.418]}}], "broken_back_bonds_in_the_cell": 0}, "levels_eV": {"about": "The edges are the highest filled and lowest empty levels on the mesh, from the vacuum over the top face. The whole slab's are often states of its untreated back, so the upper half's take only levels with a third or more of their weight above about the starting slab's middle, and can jump by 1 eV or more as a level crosses that share. They are a thin slab's, which may be surface states, and aren't the bulk's ionisation energy or electron affinity.", "edges": {"r²SCAN+rVV10": {"before": {"whole_slab": [-6.56, -1.76], "upper_half": [-6.56, -1.76]}, "after": {"whole_slab": [-6.18, -2.46], "upper_half": [-6.18, -2.19]}}, "HSE06": {"before": {"whole_slab": [-7.35, -1.57], "upper_half": [-7.35, -1.57]}, "after": {"whole_slab": [-6.67, -2.27], "upper_half": [-6.67, -1.98]}}}, "rise_of_the_vacuum_level_over_the_held_atoms'_potential": {"r²SCAN+rVV10": 0.74, "RPBE": 0.71, "rev-vdW-DF2": 0.67, "HSE06": 0.75}}, "other_structures": {"others_that_r²SCAN+rVV10_relaxed_to_within_0.01_to_0.2_eV_a_cell": 1, "some_with_other_sites_or_bonds (which needn't be the next lowest)": [{"r²SCAN+rVV10_energy_above_this_one_eV_a_cell": 0.32, "added_atoms": "2 S bonded to 2 Al. Broken bonds of the surface's own: 3. New ones: 1."}]}, "structure": {"about": "Relaxed in r²SCAN+rVV10, in Cartesian Å, and without its 80 deepest atoms.", "cell": [[10.798, 0.0, 0.0], [0.674, 11.272, 0.0], [0.0, 0.0, 28.0]], "added": ["S 8.68 4.73 11.86", "S 4.49 6.99 11.85"], "others": ["O 11.27 9.24 10.98", "O 2.19 2.46 10.98", "O 2.42 11.08 10.97", "O 10.84 6.61 10.97", "O 6.39 0.21 10.97", "O 4.17 4.24 10.97", "O 8.35 1.99 10.96", "O 6.64 8.85 10.96", "Al 5.57 5.39 10.68", "Al 9.09 6.61 10.67", "Al 4.90 8.86 10.66", "Al 9.74 3.15 10.66", "Al 1.37 7.76 10.60", "Al 2.44 4.23 10.59", "Al 0.70 11.00 10.59", "Al 6.63 1.97 10.58", "Al 3.08 0.99 10.58", "Al 7.96 10.02 10.56", "O 10.59 1.52 10.07", "O 0.53 4.03 10.07", "O 4.64 10.57 10.06", "O 8.84 8.32 10.06", "O 4.72 1.77 10.05", "O 9.59 10.79 10.05", "O 6.40 3.76 10.04", "O 7.13 6.27 10.03", "O 2.22 6.02 10.02", "O 2.96 8.54 10.01", "Al 0.42 5.74 9.32", "Al 7.03 7.98 9.32", "Al 8.77 1.21 9.30", "Al 4.58 3.47 9.30", "Al 1.27 2.37 9.30", "Al 10.33 9.14 9.29", "Al 5.46 0.13 9.29", "Al 2.84 10.25 9.29", "Al 7.85 4.65 9.28", "Al 3.67 6.88 9.27", "O 9.37 5.84 8.95", "O 5.19 8.09 8.94", "O 8.99 3.22 8.91", "O 4.81 5.46 8.91", "O 2.78 3.61 8.85", "O 0.62 7.70 8.85", "O 2.37 0.93 8.84", "O 1.04 10.39 8.84", "O 6.97 1.36 8.84", "O 7.23 9.96 8.84", "O 7.71 7.73 7.59", "O 9.46 0.98 7.58", "O 5.27 3.23 7.58", "O 0.66 2.79 7.58", "O 1.08 5.47 7.58", "O 3.53 9.98 7.57", "O 9.72 9.56 7.57", "O 7.28 5.05 7.57", "O 4.85 0.54 7.57", "O 3.10 7.30 7.56", "Al 8.79 6.27 7.22", "Al 9.65 2.90 7.22", "Al 5.46 5.16 7.21", "Al 4.60 8.52 7.21", "Al 2.16 4.02 7.19", "Al 7.91 9.66 7.19", "Al 1.28 7.40 7.19", "Al 11.21 10.79 7.18", "Al 6.35 1.77 7.18", "Al 3.04 0.64 7.18"]}, "beyond_DFT": {"method": "The RPA is exact exchange and the random-phase approximation's correlation on PBEsol's orbitals, in our DFT code, as single points without spin on the r²SCAN+rVV10 structures, and rSE adds renormalised single excitations. The slabs have one shifted k-point, or 2×2 where that needed a large correction, and 10 Å or more of vacuum, and the response a cutoff of 200 eV, with our DFT code's own corrections for the mesh and that cutoff. A 2×2 mesh moved three such energies by at most 2%, and six with large corrections by 1 to 22% (about 0.02 eV at most). 400 eV moved three on Si(100) by about 1%. These values haven't been checked against measurements.", "k_mesh": "1×1", "reaction": "O(surface) + H₂S(g) → S(surface) + H₂O(g)", "mean_from_the_starting_surface_eV": {"RPA": 0.7, "RPA+rSE": 0.77}}, "run_times": ["r²SCAN+rVV10 relaxation of the starting surface in our DFT code, with other functionals' single points (150 atoms): 1,498 s on 16 vCPUs (Intel Xeon).", "r²SCAN+rVV10 relaxations of a gas in our DFT code, with other functionals' single points, 4 runs (2 to 3 atoms): 143 to 800 s each on 8 vCPUs (AMD EPYC).", "relaxations with the treatment undone, on the learned potential PET-MAD-S (1.6): 178 s on 16 vCPUs (Intel Xeon 6975P-C).", "HSE06 single points in our DFT code, from r²SCAN+rVV10's states (150 atoms): 586 s on 32 vCPUs (Intel Xeon).", "basin hopping on the learned potentials PET-MAD-XS and PET-MAD-S (1.6), 2 runs (150 atoms): 2,442 to 4,238 s each on 16 vCPUs (AMD EPYC, Intel Xeon).", "r²SCAN+rVV10 relaxations of a coverage's candidates in our DFT code, with other functionals' single points (150 atoms): 709 s on 16 vCPUs (AMD EPYC).", "HSE06 single points in our DFT code, from r²SCAN+rVV10's states (150 atoms): 35 s on one H100.", "the RPA on PBEsol's orbitals, in our DFT code, 4 runs (3 to 150 atoms): 13 to 45 s each on one H100."]}